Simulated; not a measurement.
{"pair": "Y–Pt", "atomic_numbers": [39, 78], "series": ["Short-range repulsion between Y and another atom", "Short-range repulsion between Pt and another atom"], "about": "The energy of two neutral atoms as they're pushed together, over that of the separate atoms in the same method. It sets how an ion scatters and slows in plasma etching, sputtering and implantation. Each value is that of the lowest electronic state found with the nuclei at rest. A real collision can be too fast to stay in that state, and can eject electrons, and in a solid the neighbours change the last few eV.", "method": "All-electron calculations in PySCF, spin-unrestricted, with scalar relativity (spin-free X2C), Gaussian nuclei, density fitting and no spin–orbit coupling. The basis is Dyall's uncontracted all-electron triple-zeta one, to which we added even-tempered diffuse functions, and d and f functions in its gaps. It has no counterpoise correction. Of the functionals, r²SCAN is the main one, and only ωB97M-V has a term for dispersion.", "search": "At each distance r²SCAN searched the spins and the numbers of filled σ, π, δ and φ orbitals, in the like double-zeta basis, with real orbitals and the symmetry C2v. It moved one electron at a time, tried the neighbouring distances' configurations and orbitals, and tried opposite spins on the two atoms. The other methods ranked up to twelve of its configurations within 2 eV of its lowest, in that basis. Its own lowest few and each of theirs were then run in the triple-zeta basis, where each method gives its lowest. They all start from r²SCAN's orbitals, so they can miss a state that it puts higher or lacks, as where Hartree–Fock would part the two spins further, or slide into another of the same symmetry. No solution's stability was tested, so one may be a saddle point, and too high. For each free atom, up to eight within 2 eV were run in every method. A d-block atom was also run from every high-spin filling of its s and d orbitals, and of their hybrids. Under about 100 eV, Hartree–Fock then made a like search of its own for the pair, and gives the lower of its two results. MP2 and CCSD(T) weren't run on that search's states.", "correlated_methods": "CCSD(T) is unrestricted MP2 in the triple-zeta basis, plus the difference between CCSD(T) and MP2 in the double-zeta one, without its highest empty orbitals. For the pair it's the lowest over the configurations that are lowest in r²SCAN, ωB97M-V or MP2. A run with an amplitude over 0.6 has broken down, and isn't counted, for the pair or for an atom. CCSD(T) also needs the same Hartree–Fock determinant in both bases. So under 100 eV it isn't given where a jump in the difference between their MP2 correlation energies suggests otherwise, as at about 0.2% of points. MP2 and CCSD(T) correlate the outer 19 of the 117 electrons, and are given only at distances where a gap still lies between those and the rest. In MP2 tests of four heavy pairs that freeze shallow shells, that raised the repulsion by up to 4% at 20 to 110 eV, and by up to 16% at a few eV.", "formulas": "ZBL, Kr–C and Molière aren't calculations of this pair. They're the general screened Coulomb formulas that simulators of sputtering and implantation use, with the last two on Firsov's screening length, as in SDTrimSP's manual (Mutzke et al., report IPP 2019-02).", "numerical_checks": "A sample of 89 pairs was searched again, about twice as widely. Atoms with open d shells are the hardest to search, and there is one such atom in 39 of those pairs, and two in 14. Of the sample's 1845 distances, the second search was over 0.05 eV lower at 5 (at worst by 0.08 eV, for Mg–La at 2.2 Å, or 4% of its energy of 2.11 eV), and the first at 4 (at worst by 0.12 eV, for Br–Zr at 2 Å, or 7.1% of its energy of -1.67 eV). At 24 test geometries of 12 pairs, a much finer grid, exact integrals on the same density, and dropping fewer nearly dependent functions each moved r²SCAN's repulsion by at most 0.004 eV, and at most 0.7%.", "lab_check": "This sort of pair hasn't been checked against measurements, which we have only for pairs of noble gases. Pairs of noble gases missed our check against 26 curves of 14 pairs, which were fitted to the scattering of fast beams between 1954 and 1974, and mostly come from one review (Leonas, Sov. Phys. Usp. 15, 266 (1973)). At the middles of those curves, from 0.4 to 78 eV, r²SCAN's closest approach is off by a mean 5.4% (the mark was 5%, the signed mean is +3.7% and the worst 13%), CCSD(T)'s by 5.4% and the ZBL formula's by 9.7%. In its changes between pairs, of a mean 0.61 Å, r²SCAN is off by 21% (the mark was a third), with the right sign in 219 of the 222 over 0.1 Å.", "doubts": ["All the methods lack spin–orbit coupling, which is strong in Pt. In rough tests of six pairs with W, Pt, Pb or Bi (smeared r²SCAN without spin, in the double-zeta basis), it raised the repulsion by 8 to 48% at 2 to 5 eV, and moved it by up to 5% near 35 eV, and by at most 0.6% over 200 eV. So the last few eV are probably too low, and the free atom's spin needn't be the real one's."], "free_atoms_in_r²SCAN": {"Y": {"spin": 1, "highest_filled_level_eV": -3.2}, "Pt": {"spin": 2, "highest_filled_level_eV": -5.54}}, "energies_eV": [{"distance_Å": 0.35, "r²SCAN": 10269.4, "LDA": 10245.8, "PBE0": 10263.9, "ωB97M-V": 10269.5, "Hartree–Fock": 10282.6, "MP2": 10279.5, "CCSD(T)": 10280.0, "ZBL": 11156.4, "Kr–C": 9987.0, "Molière": 11445.1}, {"distance_Å": 0.4, "r²SCAN": 7069.3, "LDA": 7049.3, "PBE0": 7064.9, "ωB97M-V": 7069.5, "Hartree–Fock": 7081.2, "MP2": 7077.1, "CCSD(T)": 7077.7, "ZBL": 7665.9, "Kr–C": 6793.4, "Molière": 8144.6}, {"distance_Å": 0.45, "r²SCAN": 4959.4, "LDA": 4942.7, "PBE0": 4955.7, "ωB97M-V": 4959.6, "Hartree–Fock": 4968.3, "ZBL": 5417.2, "Kr–C": 4747.2, "Molière": 5917.0}, {"distance_Å": 0.5, "r²SCAN": 3512.1, "LDA": 3499.1, "PBE0": 3509.3, "ωB97M-V": 3512.3, "Hartree–Fock": 3517.2, "ZBL": 3916.0, "Kr–C": 3392.0, "Molière": 4364.6}, {"distance_Å": 0.6, "r²SCAN": 1882.9, "LDA": 1873.8, "PBE0": 1881.3, "ωB97M-V": 1883.3, "Hartree–Fock": 1887.1, "ZBL": 2156.9, "Kr–C": 1825.8, "Molière": 2453.1}, {"distance_Å": 0.7, "r²SCAN": 1089.4, "LDA": 1082.5, "PBE0": 1088.6, "ωB97M-V": 1090.2, "Hartree–Fock": 1094.3, "ZBL": 1252.4, "Kr–C": 1036.4, "Molière": 1421.1}, {"distance_Å": 0.8, "r²SCAN": 650.7, "LDA": 644.9, "PBE0": 650.1, "ωB97M-V": 651.3, "Hartree–Fock": 655.6, "MP2": 652.0, "CCSD(T)": 653.0, "ZBL": 756.4, "Kr–C": 611.1, "Molière": 841.0}, {"distance_Å": 0.9, "r²SCAN": 391.1, "LDA": 386.6, "PBE0": 390.7, "ωB97M-V": 391.7, "Hartree–Fock": 395.5, "MP2": 391.9, "CCSD(T)": 393.0, "ZBL": 471.4, "Kr–C": 370.3, "Molière": 505.7}, {"distance_Å": 1.0, "r²SCAN": 237.2, "LDA": 233.7, "PBE0": 237.1, "ωB97M-V": 237.9, "Hartree–Fock": 241.2, "MP2": 237.5, "CCSD(T)": 238.7, "ZBL": 301.6, "Kr–C": 228.9, "Molière": 307.9}, {"distance_Å": 1.1, "r²SCAN": 145.2, "LDA": 142.4, "PBE0": 145.2, "ωB97M-V": 145.9, "Hartree–Fock": 149.0, "MP2": 145.3, "CCSD(T)": 146.4, "ZBL": 197.5, "Kr–C": 143.7, "Molière": 189.4}, {"distance_Å": 1.2, "r²SCAN": 89.04, "LDA": 86.58, "PBE0": 89.12, "ωB97M-V": 89.81, "Hartree–Fock": 92.79, "MP2": 88.88, "CCSD(T)": 90.12, "ZBL": 132.0, "Kr–C": 91.2, "Molière": 117.4}, {"distance_Å": 1.3, "r²SCAN": 54.01, "LDA": 51.81, "PBE0": 54.18, "ωB97M-V": 54.85, "Hartree–Fock": 57.8, "MP2": 53.72, "CCSD(T)": 55.0, "ZBL": 89.92, "Kr–C": 58.41, "Molière": 73.33}, {"distance_Å": 1.4, "r²SCAN": 31.82, "LDA": 29.71, "PBE0": 32.01, "ωB97M-V": 32.69, "Hartree–Fock": 35.61, "MP2": 31.3, "CCSD(T)": 32.63, "ZBL": 62.31, "Kr–C": 37.68, "Molière": 46.07}, {"distance_Å": 1.5, "r²SCAN": 17.59, "LDA": 15.63, "PBE0": 17.88, "ωB97M-V": 18.56, "Hartree–Fock": 21.55, "MP2": 16.99, "CCSD(T)": 18.36, "ZBL": 43.85, "Kr–C": 24.45, "Molière": 29.09}, {"distance_Å": 1.6, "r²SCAN": 8.531, "LDA": 6.694, "PBE0": 8.909, "ωB97M-V": 9.592, "Hartree–Fock": 12.66, "MP2": 7.854, "CCSD(T)": 9.262, "ZBL": 31.29, "Kr–C": 15.95, "Molière": 18.45}, {"distance_Å": 1.8, "r²SCAN": -0.851, "LDA": -2.496, "PBE0": -0.348, "ωB97M-V": 0.348, "Hartree–Fock": 3.462, "MP2": -1.633, "CCSD(T)": -0.218, "ZBL": 16.51, "Kr–C": 6.864, "Molière": 7.505}, {"distance_Å": 2.0, "r²SCAN": -4.465, "LDA": -5.962, "PBE0": -3.906, "ωB97M-V": -3.22, "Hartree–Fock": -0.206, "MP2": -5.217, "CCSD(T)": -3.961, "ZBL": 9.06, "Kr–C": 2.993, "Molière": 3.091}], "closest_approach": {"about": "The turning point of a head-on collision with that energy in the centre-of-mass frame, by interpolating each method's energies.", "values": [{"energy_eV": 1, "distance_Å": {"r²SCAN": 1.742, "LDA": 1.7, "PBE0": 1.755, "ωB97M-V": 1.777, "Hartree–Fock": 1.888, "MP2": 1.722, "CCSD(T)": 1.761, "ZBL": 2.812, "Kr–C": 2.268, "Molière": 2.258}, "formulas'_errors_in_%_of_r²SCAN's_distance": {"ZBL": 61.4, "Kr–C": 30.2, "Molière": 29.6}, "of_the_methods_but_Hartree–Fock": {"spread_in_%_of_r²SCAN's_distance": 4.4, "against_ZBL": "all stop the atoms closer together"}}, {"energy_eV": 3, "distance_Å": {"r²SCAN": 1.694, "LDA": 1.66, "PBE0": 1.704, "ωB97M-V": 1.721, "Hartree–Fock": 1.814, "MP2": 1.679, "CCSD(T)": 1.709, "ZBL": 2.395, "Kr–C": 1.999, "Molière": 2.007}, "formulas'_errors_in_%_of_r²SCAN's_distance": {"ZBL": 41.3, "Kr–C": 18.0, "Molière": 18.5}, "of_the_methods_but_Hartree–Fock": {"spread_in_%_of_r²SCAN's_distance": 3.6, "against_ZBL": "all stop the atoms closer together"}}, {"energy_eV": 10, "distance_Å": {"r²SCAN": 1.58, "LDA": 1.557, "PBE0": 1.585, "ωB97M-V": 1.594, "Hartree–Fock": 1.642, "MP2": 1.572, "CCSD(T)": 1.59, "ZBL": 1.966, "Kr–C": 1.71, "Molière": 1.736}, "formulas'_errors_in_%_of_r²SCAN's_distance": {"ZBL": 24.4, "Kr–C": 8.2, "Molière": 9.8}, "of_the_methods_but_Hartree–Fock": {"spread_in_%_of_r²SCAN's_distance": 2.3, "against_ZBL": "all stop the atoms closer together"}}, {"energy_eV": 30, "distance_Å": {"r²SCAN": 1.411, "LDA": 1.398, "PBE0": 1.412, "ωB97M-V": 1.416, "Hartree–Fock": 1.435, "MP2": 1.407, "CCSD(T)": 1.415, "ZBL": 1.613, "Kr–C": 1.453, "Molière": 1.493}, "formulas'_errors_in_%_of_r²SCAN's_distance": {"ZBL": 14.3, "Kr–C": 3.0, "Molière": 5.9}, "of_the_methods_but_Hartree–Fock": {"spread_in_%_of_r²SCAN's_distance": 1.2, "against_ZBL": "all stop the atoms closer together"}}, {"energy_eV": 100, "distance_Å": {"r²SCAN": 1.176, "LDA": 1.171, "PBE0": 1.176, "ωB97M-V": 1.178, "Hartree–Fock": 1.184, "MP2": 1.176, "CCSD(T)": 1.179, "ZBL": 1.272, "Kr–C": 1.18, "Molière": 1.234}, "formulas'_errors_in_%_of_r²SCAN's_distance": {"ZBL": 8.1, "Kr–C": 0.3, "Molière": 4.9}, "of_the_methods_but_Hartree–Fock": {"spread_in_%_of_r²SCAN's_distance": 0.6, "against_ZBL": "all stop the atoms closer together"}}, {"energy_eV": 300, "distance_Å": {"r²SCAN": 0.953, "LDA": 0.95, "PBE0": 0.953, "ωB97M-V": 0.953, "Hartree–Fock": 0.956, "MP2": 0.953, "CCSD(T)": 0.954, "ZBL": 1.001, "Kr–C": 0.943, "Molière": 1.005}, "formulas'_errors_in_%_of_r²SCAN's_distance": {"ZBL": 5.1, "Kr–C": -1.0, "Molière": 5.5}, "of_the_methods_but_Hartree–Fock": {"spread_in_%_of_r²SCAN's_distance": 0.4, "against_ZBL": "all stop the atoms closer together"}}, {"energy_eV": 1000, "distance_Å": {"r²SCAN": 0.716, "LDA": 0.715, "PBE0": 0.716, "ωB97M-V": 0.716, "Hartree–Fock": 0.717, "ZBL": 0.744, "Kr–C": 0.707, "Molière": 0.767}, "formulas'_errors_in_%_of_r²SCAN's_distance": {"ZBL": 3.8, "Kr–C": -1.4, "Molière": 7.0}, "of_the_methods_but_Hartree–Fock": {"spread_in_%_of_r²SCAN's_distance": 0.2, "against_ZBL": "all stop the atoms closer together"}}, {"energy_eV": 3000, "distance_Å": {"r²SCAN": 0.524, "LDA": 0.523, "PBE0": 0.524, "ωB97M-V": 0.524, "Hartree–Fock": 0.524, "ZBL": 0.543, "Kr–C": 0.519, "Molière": 0.564}, "formulas'_errors_in_%_of_r²SCAN's_distance": {"ZBL": 3.7, "Kr–C": -0.9, "Molière": 7.7}, "of_the_methods_but_Hartree–Fock": {"spread_in_%_of_r²SCAN's_distance": 0.1, "against_ZBL": "all stop the atoms closer together"}}]}, "momentum_transfer_cross_section": {"about": "The classical scattering integral of 1 − cos θ over the impact area, at that energy in the centre-of-mass frame, by our own quadrature. A calculated curve counts only where it's positive, so the pair's attraction is left out. The nuclear stopping is the energy that the moving atom loses to one at rest, integrated over the impact area, and so is that area times half its loss in a head-on collision. It's for the elements' mean masses, and leaves out electronic stopping.", "values": [{"energy_eV": 100, "area_Å²": {"r²SCAN": 4.93, "LDA": 4.88, "PBE0": 4.93, "ωB97M-V": 4.94, "Hartree–Fock": 4.99, "MP2": 4.93, "CCSD(T)": 4.95, "ZBL": 5.85, "Kr–C": 4.95, "Molière": 5.35}, "formulas'_errors_in_%_of_r²SCAN's_area": {"ZBL": 18.6, "Kr–C": 0.5, "Molière": 8.6}, "nuclear_stopping": {"Y on Pt": {"energy_in_the_laboratory_eV": 146, "eV_Å²": {"r²SCAN": 309.0, "ZBL": 366.0}}, "Pt on Y": {"energy_in_the_laboratory_eV": 319, "eV_Å²": {"r²SCAN": 677.0, "ZBL": 803.0}}}}, {"energy_eV": 300, "area_Å²": {"r²SCAN": 3.31, "LDA": 3.3, "PBE0": 3.31, "ωB97M-V": 3.32, "Hartree–Fock": 3.33, "MP2": 3.32, "CCSD(T)": 3.32, "ZBL": 3.69, "Kr–C": 3.25, "Molière": 3.64}, "formulas'_errors_in_%_of_r²SCAN's_area": {"ZBL": 11.3, "Kr–C": -1.9, "Molière": 9.8}, "nuclear_stopping": {"Y on Pt": {"energy_in_the_laboratory_eV": 437, "eV_Å²": {"r²SCAN": 623.0, "ZBL": 693.0}}, "Pt on Y": {"energy_in_the_laboratory_eV": 958, "eV_Å²": {"r²SCAN": 1370.0, "ZBL": 1520.0}}}}, {"energy_eV": 1000, "area_Å²": {"r²SCAN": 1.95, "LDA": 1.94, "PBE0": 1.95, "ωB97M-V": 1.95, "Hartree–Fock": 1.96, "ZBL": 2.1, "Kr–C": 1.89, "Molière": 2.2}, "formulas'_errors_in_%_of_r²SCAN's_area": {"ZBL": 7.4, "Kr–C": -3.2, "Molière": 12.6}, "nuclear_stopping": {"Y on Pt": {"energy_in_the_laboratory_eV": 1456, "eV_Å²": {"r²SCAN": 1220.0, "ZBL": 1310.0}}, "Pt on Y": {"energy_in_the_laboratory_eV": 3194, "eV_Å²": {"r²SCAN": 2680.0, "ZBL": 2880.0}}}}, {"energy_eV": 3000, "area_Å²": {"r²SCAN": 1.08, "LDA": 1.08, "PBE0": 1.08, "ωB97M-V": 1.08, "Hartree–Fock": 1.08, "ZBL": 1.16, "Kr–C": 1.06, "Molière": 1.25}, "formulas'_errors_in_%_of_r²SCAN's_area": {"ZBL": 7.5, "Kr–C": -2.2, "Molière": 16.1}, "nuclear_stopping": {"Y on Pt": {"energy_in_the_laboratory_eV": 4367, "eV_Å²": {"r²SCAN": 2030.0, "ZBL": 2180.0}}, "Pt on Y": {"energy_in_the_laboratory_eV": 9583, "eV_Å²": {"r²SCAN": 4450.0, "ZBL": 4790.0}}}}]}, "electronic_states": {"about": "In r²SCAN. The screening is the energy as a share of the bare nuclei's repulsion. The spin is the excess of electrons with one spin over those with the other, or 2S. Where S² is well over S(S + 1), the determinant mixes several spin states, and its spin needn't be the true ground state's. Other methods' spins are given where their lowest configuration's differs. A dipole is positive if the second atom's end is. The next configuration's energy is over the lowest's, and is given only where one that was run lies within 1 eV. It has to differ in its numbers of σ, π, δ or φ electrons, or of doubly filled orbitals.", "values": [{"distance_Å": 0.35, "screening": 0.0821, "electrons": "40 σ, 48 π, 23 δ, 6 φ", "spin": 3, "S²": 3.76, "highest_filled_level_eV": -4.88, "dipole_D": -1.74, "next_configuration_eV": 0.66, "starts_tried": 28}, {"distance_Å": 0.4, "screening": 0.0646, "electrons": "42 σ, 48 π, 22 δ, 5 φ", "spin": 3, "S²": 3.77, "highest_filled_level_eV": -2.99, "dipole_D": -4.78, "spin_in_other_methods": {"MP2": 1, "CCSD(T)": 1}, "next_configuration_eV": 0.31, "starts_tried": 28}, {"distance_Å": 0.45, "screening": 0.0509, "electrons": "42 σ, 49 π, 22 δ, 4 φ", "spin": 3, "S²": 3.76, "highest_filled_level_eV": -2.35, "dipole_D": -1.94, "next_configuration_eV": 0.22, "starts_tried": 26}, {"distance_Å": 0.5, "screening": 0.0401, "electrons": "42 σ, 50 π, 21 δ, 4 φ", "spin": 3, "S²": 3.76, "highest_filled_level_eV": -2.45, "dipole_D": -0.62, "next_configuration_eV": 0.27, "starts_tried": 23}, {"distance_Å": 0.6, "screening": 0.0258, "electrons": "43 σ, 50 π, 20 δ, 4 φ", "spin": 3, "S²": 3.76, "highest_filled_level_eV": -3.39, "dipole_D": -4.1, "next_configuration_eV": 0.88, "starts_tried": 22}, {"distance_Å": 0.7, "screening": 0.0174, "electrons": "43 σ, 50 π, 20 δ, 4 φ", "spin": 3, "S²": 3.75, "highest_filled_level_eV": -3.16, "dipole_D": -5.29, "next_configuration_eV": 0.92, "starts_tried": 21}, {"distance_Å": 0.8, "screening": 0.0119, "electrons": "43 σ, 50 π, 20 δ, 4 φ", "spin": 3, "S²": 3.75, "highest_filled_level_eV": -3.04, "dipole_D": -4.79, "spin_in_other_methods": {"LDA": 1, "PBE0": 1, "ωB97M-V": 1, "MP2": 1, "CCSD(T)": 1}, "next_configuration_eV": 0.01, "starts_tried": 18}, {"distance_Å": 0.9, "screening": 0.00804, "electrons": "44 σ, 49 π, 20 δ, 4 φ", "spin": 1, "S²": 0.77, "highest_filled_level_eV": -2.96, "dipole_D": -4.78, "next_configuration_eV": 0.5, "starts_tried": 14}, {"distance_Å": 1.0, "screening": 0.00542, "electrons": "44 σ, 49 π, 20 δ, 4 φ", "spin": 1, "S²": 0.77, "highest_filled_level_eV": -2.89, "dipole_D": -5.06, "next_configuration_eV": 0.5, "starts_tried": 14}, {"distance_Å": 1.1, "screening": 0.00365, "electrons": "44 σ, 49 π, 20 δ, 4 φ", "spin": 1, "S²": 0.76, "highest_filled_level_eV": -2.87, "dipole_D": -5.42, "next_configuration_eV": 0.46, "starts_tried": 14}, {"distance_Å": 1.2, "screening": 0.00244, "electrons": "44 σ, 49 π, 20 δ, 4 φ", "spin": 1, "S²": 0.76, "highest_filled_level_eV": -2.83, "dipole_D": -5.7, "next_configuration_eV": 0.33, "starts_tried": 16}, {"distance_Å": 1.3, "screening": 0.0016, "electrons": "44 σ, 49 π, 20 δ, 4 φ", "spin": 1, "S²": 0.76, "highest_filled_level_eV": -2.76, "dipole_D": -5.86, "next_configuration_eV": 0.14, "starts_tried": 16}, {"distance_Å": 1.4, "screening": 0.00102, "electrons": "45 σ, 48 π, 20 δ, 4 φ", "spin": 1, "S²": 0.75, "highest_filled_level_eV": -3.05, "dipole_D": -0.74, "next_configuration_eV": 0.09, "starts_tried": 18}, {"distance_Å": 1.5, "screening": 0.000602, "electrons": "45 σ, 48 π, 20 δ, 4 φ", "spin": 1, "S²": 0.75, "highest_filled_level_eV": -3.11, "dipole_D": -0.97, "next_configuration_eV": 0.32, "starts_tried": 18}, {"distance_Å": 1.6, "screening": 0.000312, "electrons": "45 σ, 48 π, 20 δ, 4 φ", "spin": 1, "S²": 0.75, "highest_filled_level_eV": -3.17, "dipole_D": -1.16, "next_configuration_eV": 0.56, "starts_tried": 14}, {"distance_Å": 1.8, "screening": -3.5e-05, "electrons": "45 σ, 48 π, 20 δ, 4 φ", "spin": 1, "S²": 0.75, "highest_filled_level_eV": -3.31, "dipole_D": -1.57, "starts_tried": 12}, {"distance_Å": 2.0, "screening": -0.000204, "electrons": "45 σ, 48 π, 20 δ, 4 φ", "spin": 1, "S²": 0.76, "highest_filled_level_eV": -3.5, "dipole_D": -2.17, "starts_tried": 10}]}, "convergence_with_the_basis": [{"distance_Å": 0.5, "r²SCAN_eV": {"double_zeta": 3534.8, "triple_zeta": 3512.1, "quadruple_zeta": 3506.0}, "triple_over_quadruple_in_%": 0.2}, {"distance_Å": 1.0, "r²SCAN_eV": {"double_zeta": 239.1, "triple_zeta": 237.2, "quadruple_zeta": 235.8}, "triple_over_quadruple_in_%": 0.6}, {"distance_Å": 1.4, "r²SCAN_eV": {"double_zeta": 32.27, "triple_zeta": 31.82, "quadruple_zeta": 31.54}, "triple_over_quadruple_in_%": 0.9}, {"distance_Å": 1.6, "r²SCAN_eV": {"double_zeta": 8.679, "triple_zeta": 8.531, "quadruple_zeta": 8.404}, "triple_over_quadruple_in_%": 1.5}], "against_VASP": {"about": "How close VASP's PAW files can come. These are other runs than those above: r²SCAN without spin and with Fermi smearing of 0.3 eV, for the pair and its atoms, so that both codes treat spin and occupations alike. The values are free energies. VASP had its PBE-made files, a cubic box of 11 Å and the stated cutoff. Its error is against PySCF with all electrons, and includes those of its frozen cores, its overlapping spheres, its cutoff and its box, and that of PySCF's basis. The box's reached 3.5% in tests with Cs, at 3 eV. VASP's error is given as a percentage only where the all-electron repulsion is over 3 eV. A null is a run that didn't converge or finish, as VASP's may not where its spheres overlap far.", "values": [{"distance_Å": 1.1, "all_electrons_eV": 145.2, "VASP_eV": {"Y_sv and Pt at 400 eV": 79.14, "Y_sv and Pt_pv at 400 eV": 150.8, "Y_sv_GW and Pt_sv_GW at 900 eV": 148.0}, "error_in_%": {"Y_sv and Pt at 400 eV": -45.5, "Y_sv and Pt_pv at 400 eV": 3.8, "Y_sv_GW and Pt_sv_GW at 900 eV": 1.9}}, {"distance_Å": 1.2, "all_electrons_eV": 89.02, "VASP_eV": {"Y_sv and Pt at 400 eV": 46.27, "Y_sv and Pt_pv at 400 eV": 100.2, "Y_sv_GW and Pt_sv_GW at 900 eV": 91.86}, "error_in_%": {"Y_sv and Pt at 400 eV": -48.0, "Y_sv and Pt_pv at 400 eV": 12.6, "Y_sv_GW and Pt_sv_GW at 900 eV": 3.2}}, {"distance_Å": 1.3, "all_electrons_eV": 53.94, "VASP_eV": {"Y_sv and Pt at 400 eV": 30.71, "Y_sv and Pt_pv at 400 eV": 63.49, "Y_sv_GW and Pt_sv_GW at 900 eV": 55.77}, "error_in_%": {"Y_sv and Pt at 400 eV": -43.1, "Y_sv and Pt_pv at 400 eV": 17.7, "Y_sv_GW and Pt_sv_GW at 900 eV": 3.4}}, {"distance_Å": 1.4, "all_electrons_eV": 31.74, "VASP_eV": {"Y_sv and Pt at 400 eV": 21.86, "Y_sv and Pt_pv at 400 eV": 37.76, "Y_sv_GW and Pt_sv_GW at 900 eV": 32.63}, "error_in_%": {"Y_sv and Pt at 400 eV": -31.1, "Y_sv and Pt_pv at 400 eV": 19.0, "Y_sv_GW and Pt_sv_GW at 900 eV": 2.8}}, {"distance_Å": 1.5, "all_electrons_eV": 17.62, "VASP_eV": {"Y_sv and Pt at 400 eV": 13.95, "Y_sv and Pt_pv at 400 eV": 20.7, "Y_sv_GW and Pt_sv_GW at 900 eV": 17.94}, "error_in_%": {"Y_sv and Pt at 400 eV": -20.9, "Y_sv and Pt_pv at 400 eV": 17.5, "Y_sv_GW and Pt_sv_GW at 900 eV": 1.8}}, {"distance_Å": 1.6, "all_electrons_eV": 8.636, "VASP_eV": {"Y_sv and Pt at 400 eV": 7.371, "Y_sv and Pt_pv at 400 eV": 9.951, "Y_sv_GW and Pt_sv_GW at 900 eV": 8.692}, "error_in_%": {"Y_sv and Pt at 400 eV": -14.6, "Y_sv and Pt_pv at 400 eV": 15.2, "Y_sv_GW and Pt_sv_GW at 900 eV": 0.7}}, {"distance_Å": 1.8, "all_electrons_eV": -0.669, "VASP_eV": {"Y_sv and Pt at 400 eV": -0.732, "Y_sv and Pt_pv at 400 eV": -0.495, "Y_sv_GW and Pt_sv_GW at 900 eV": -0.709}}, {"distance_Å": 2.0, "all_electrons_eV": -4.258, "VASP_eV": {"Y_sv and Pt at 400 eV": -4.2, "Y_sv and Pt_pv at 400 eV": -4.215, "Y_sv_GW and Pt_sv_GW at 900 eV": -4.284}}, {"distance_Å": 2.2, "all_electrons_eV": -5.357, "VASP_eV": {"Y_sv and Pt at 400 eV": -5.309, "Y_sv and Pt_pv at 400 eV": -5.339, "Y_sv_GW and Pt_sv_GW at 900 eV": -5.36}}, {"distance_Å": 2.4, "all_electrons_eV": -5.319, "VASP_eV": {"Y_sv and Pt at 400 eV": -5.288, "Y_sv and Pt_pv at 400 eV": -5.308, "Y_sv_GW and Pt_sv_GW at 900 eV": -5.305}}]}, "run_times": ["a free atom's levels in PySCF, in r²SCAN and then Hartree–Fock, to choose its frozen core, 2 runs (1 atoms): 4 to 10 s each on 16 vCPUs (AMD EPYC).", "all-electron runs of a free atom in PySCF: a search of its configurations in r²SCAN, and then LDA, PBE0, ωB97M-V, Hartree–Fock, MP2 and CCSD(T), 2 runs (1 atoms): 127 to 421 s each on 16 vCPUs (AMD EPYC, Intel Xeon).", "all-electron runs of the pair at each distance in PySCF: a search of its configurations in r²SCAN, and then LDA, PBE0, ωB97M-V, Hartree–Fock, MP2 and CCSD(T) (2 atoms): 8,306 s on 32 vCPUs (Intel Xeon).", "a search of the pair's configurations, in all-electron Hartree–Fock in PySCF (2 atoms): 1,806 s on 32 vCPUs (AMD EPYC).", "all-electron runs of a free atom in PySCF, from each high-spin filling of its s and d orbitals: r²SCAN, LDA, PBE0, ωB97M-V, Hartree–Fock, MP2 and CCSD(T), 2 runs (1 atoms): 89 to 360 s each on 16 vCPUs (AMD EPYC).", "all-electron r²SCAN single points without spin in PySCF, of the pair and its atoms (2 atoms): 265 s on 16 vCPUs (AMD EPYC)."]}